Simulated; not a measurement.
{"formula": "ScTaCo2Bi2", "space_group": "Pmn2_1", "property": "effective masses", "method": {"name": "r²SCAN without spin–orbit coupling or phonons, as the bare bands' conductivity masses, averaged over each edge's carriers at 300 K", "program": "The DFT code and BoltzTraP2 26.3.1", "known_error": "We have no test on the edges of a gap that may lie between d levels, whose masses depend strongly on the functional."}, "notes": ["A carrier's mass is the harmonic mean over directions.", "The distance to the next band is the least at one k-point, among the states within 0.1 eV of the edge.", "Spin–orbit coupling on its heavy atoms can change the masses markedly.", "Coordinates of k are in the reciprocal axes of the conventional cell.", "The remaining notes are on the crystal's structure and ground state.", "r²SCAN puts the magnetic metals Cr, Fe and Co too low in energy beside many of their compounds, so one that has been made can seem unstable, most of all where that element is among its competing phases."], "caution": "The crystal's structure or ground state is in some doubt; see the notes after the results.", "values": {"electron_mass_mₑ": 1.4, "electron_masses_by_direction_mₑ": {"along c": 1.1, "along a": 1.5, "along b": 1.7}, "electron_density_of_states_mass_mₑ": 3.2, "effective_density_of_conduction_states_at_300_K_per_cm3": 1.4e+20, "conduction_bottom_at": "zone-boundary point k = (0.5, 0, 0)", "distance_to_the_next_conduction_band_eV": 0.0, "hole_mass_mₑ": 0.92, "hole_masses_by_direction_mₑ": {"along a": 0.46, "along c": 0.95, "along b": 44}, "hole_density_of_states_mass_mₑ": 1.6, "effective_density_of_valence_states_at_300_K_per_cm3": 4.9e+19, "valence_top_at": "Γ", "distance_to_the_next_valence_band_eV": 0.13}, "structure": {"cell": {"a": 4.31, "b": 8.635, "c": 6.106}, "sites": [["Sc", "2a", 0, 0.1238, 0], ["Ta", "2a", 0, 0.6238, 0.0264], ["Co", "2a", 0, 0.3881, 0.2828], ["Co", "2a", 0, 0.8576, 0.2454], ["Bi", "2a", 0, 0.1224, 0.5001], ["Bi", "2a", 0, 0.6295, 0.5294]], "relaxed_in": "r²SCAN", "starting_structure": "a calculated one from the Open Quantum Materials Database"}, "ground_state": {"method": "r²SCAN", "program": "dft", "energy_above_hull_meV_per_atom": 130, "magnetic_order": "none"}, "notes_on_the_results": {"notes": ["Two bands meet at the conduction bottom, to within 5 meV.", "The remaining notes are on the crystal's structure and ground state.", "Spin–orbit coupling narrows the gap in r²SCAN little, if at all. In our tests on such compounds of Pb, Bi or Po, that gap was typically 20 to 30% narrower than HSE06's, which may itself be too wide."]}, "run_times": {"this_property": ["r²SCAN single point with band energies, 2 runs (12 atoms, 108 k-points): 20 s (bands at 1 k-point) and 33 s (bands at 54 k-points) on 4 vCPUs (AMD EPYC).", "r²SCAN single point with band energies, 5 runs (12 atoms, 108 k-points): from 19 s (bands at 123 k-points) to 52 s (bands at 320 k-points) on 16 vCPUs (AMD EPYC), summing to 2.8 min.", "BoltzTraP2, band interpolation and Boltzmann transport (12 atoms, 7 bands, 654 irreducible k-points): 17 s on 4 vCPUs (AMD EPYC).", "Together these used 49 vCPU-minutes."]}}